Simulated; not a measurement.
{"material": "amorphous SiO₂/largely crystalline HfO₂ with an oxide layer of 75% Y and 25% Sr", "family": "dipole layers between amorphous silica and largely crystalline hafnia", "design": {"dopant": "Sr", "codopant": "Y", "share": 75}, "added_cations_1e14_per_cm2": {"Sr": 1.81, "Y": 5.44}, "method": "Learned potentials made this structure. NEP89 quenched the two films, and PET-MAD relaxed them, and then, with every mass set to 25 u, melted the middle of the stack at 5000 K, held it at 3200 K for 4.5 ps, cooled it to 1400 K in 9 ps and then to 100 K, and relaxed it. r²SCAN at 500 eV (PAW, Γ point, dipole correction) then relaxed it for up to 12 steps, towards 0.12 eV/Å. Atoms tagged 0 stayed where the potentials put them, and those tagged 2 moved as one body. The undoped stacks' and crystalline oxides' values were calculated beforehand in the DFT code, with the same PAW files. A threshold shift is the vacuum step of a blank, which is the same stack with a layer of HfO₂, less this stack's.", "check_against_measurements": "This method missed its check: for six elements, differences between mean shifts were 0.32 V off, where 0.25 was allowed and predicting no change gives 0.44. That supports a large change's direction, and not its size. The other quantities are unchecked. Measured with Sr alone, in other stacks: the most negative of five caps of unknown dose (Kirsch et al., Applied Physics Letters, 2008), whose shifts were 0.25 to 0.6 V in size (Sivasubramani et al., VLSI Symposium 2007). Measured with Y alone, in other stacks: −0.14 V for 0.1 nm of its oxide, and −0.22 V for 0.7 nm (Zheng et al., IEEE Transactions on Electron Devices, 2022).", "limits": "There is no silicon channel, gate metal or fixed charge, and the layer was put at the interface by hand. The potentials have no explicit long-range electrostatics. PET-MAD's energies favour large dipoles more than r²SCAN's do, so it probably exaggerates differences between layers. The slab's free faces can set its gap. The melt's height is fixed by an assumed volume for each oxide, which the added thickness mostly repeats.", "note": "This is one small glass. Its step scatters from glass to glass by 0.6 to 1.2 V, depending on the layer, so only the mean of many is a prediction. A state's shares are as the DFT code divides it among the atoms, and another division would give other shares.", "zero_of_the_shifts": "The blank only adds HfO₂ to HfO₂, which should shift nothing, yet its vacuum step lies 0.26 ± 0.05 V from that of the stack with no layer, for an unknown cause. So the zero of these shifts is unsure by about that much, and those from the blank were mostly more negative than the measured ones.", "threshold_shift_of_all_cells_V": {"mean": -0.587, "standard_error": 0.08, "cells": 128, "mean_from_the_stack_with_no_layer": -0.322}, "r2SCAN": {"vacuum_step_hafnia_less_silica_eV": -0.969, "slab_gap_eV": 3.846, "highest_filled_state_shares": {"O": 0.94, "Si": 0.05, "Hf": 0.0, "Sr": 0.0, "Y": 0.0}, "lowest_empty_state_shares": {"O": 0.4, "Si": 0.0, "Hf": 0.6, "Sr": 0.0, "Y": 0.0}, "threshold_shift_V": -0.555, "largest_force_left_eV_per_angstrom": 0.102, "dopants": {"Sr": {"effective_coordination_number": 4.81, "oxygen_bond_angstrom": 2.5, "share_of_its_oxygens_on_Si": 0.9, "share_of_its_oxygens_on_Hf": 0.1}, "Y": {"effective_coordination_number": 5.28, "oxygen_bond_angstrom": 2.28, "share_of_its_oxygens_on_Si": 0.35, "share_of_its_oxygens_on_Hf": 0.7}}, "Si_O_Si_bridges": 42, "oxygens_on_one_Si": 12, "O_O_bonds": 0}, "structure_from_the_learned_potentials": {"cell_angstrom": [10.5, 10.5, 29.0], "elements": "O Si Si O O O Si O O O O Si O Si Si O Si Si O O O Si Si O O O O O O O O O Si O O O Si Si O O O Si O O O O Si O Si O Si O O O O Si O O Si Si O O Si Si O O Si O Si O O O Hf O O Hf O O Hf O O O Hf Hf Hf O O Hf O O Hf O O Hf O O O Hf O O O O O O Hf Hf O O O O O O O O O O O Hf Hf O O O O O O Hf Hf O O Hf O O Hf Hf Hf O O O O Hf O Hf Hf Hf O O Sr O O Y Y Y Y O Sr O O O O O Y Y O", "tags": "1101111001111010111110111011011110010100000000110000011001111100100100001221221122211221221112221111111221112112122212211121221222112222211112211111111111111111111", "positions_angstrom": [[1.73, 2.589, 9.44], [1.708, 8.109, 9.445], [0.545, 3.571, 8.85], [10.212, 2.091, 13.085], [10.114, 4.051, 10.118], [8.202, 2.588, 11.518], [4.058, 2.521, 14.739], [4.433, 6.752, 5.263], [5.133, 9.379, 5.759], [8.38, 9.116, 10.115], [4.852, 5.485, 9.526], [9.267, 7.889, 10.687], [8.568, 0.165, 12.787], [8.955, 9.348, 6.899], [3.509, 8.071, 13.864], [5.259, 4.156, 5.319], [0.688, 8.266, 15.254], [8.732, 9.173, 13.476], [4.164, 8.653, 15.283], [4.551, 2.039, 9.683], [8.915, 5.029, 12.14], [8.358, 6.497, 8.153], [3.526, 9.994, 11.268], [4.343, 0.921, 14.742], [3.116, 3.638, 11.375], [4.256, 7.725, 7.7], [8.782, 6.63, 9.73], [1.885, 7.795, 14.253], [6.817, 6.023, 8.077], [2.544, 2.924, 14.26], [9.023, 8.028, 12.299], [7.444, 9.062, 14.408], [5.563, 0.732, 9.458], [9.848, 2.943, 7.876], [9.446, 10.3, 8.113], [3.519, 9.317, 12.738], [4.066, 5.213, 5.697], [3.057, 2.355, 10.435], [5.896, 3.523, 7.729], [5.955, 1.586, 5.804], [10.474, 4.151, 5.586], [6.244, 3.152, 6.183], [1.408, 8.662, 7.936], [2.59, 8.597, 5.696], [10.284, 9.016, 5.974], [8.441, 7.936, 7.473], [8.576, 4.089, 10.933], [9.734, 0.834, 10.532], [6.064, 0.06, 6.417], [7.864, 3.404, 5.997], [1.165, 8.214, 6.403], [2.559, 4.74, 5.249], [1.379, 4.453, 7.752], [7.213, 0.87, 9.55], [2.822, 0.963, 11.286], [1.242, 4.994, 6.201], [0.971, 6.608, 6.232], [2.51, 6.667, 9.309], [9.238, 1.42, 11.99], [8.67, 0.094, 9.54], [5.02, 10.172, 10.583], [7.172, 4.313, 10.0], [9.262, 3.897, 6.661], [3.867, 6.323, 8.49], [2.695, 9.09, 10.218], [5.434, 0.229, 7.917], [4.122, 8.143, 6.102], [0.366, 7.955, 10.344], [6.134, 4.733, 8.79], [9.126, 5.378, 7.303], [7.634, 10.082, 6.26], [3.843, 5.244, 7.296], [3.908, 2.373, 18.405], [5.594, 7.649, 21.934], [5.593, 10.372, 21.741], [0.336, 2.287, 18.382], [9.093, 7.648, 21.933], [7.345, 5.163, 23.695], [0.251, 7.526, 18.248], [7.352, 6.252, 20.029], [9.096, 10.372, 21.741], [0.343, 2.722, 23.745], [9.094, 3.87, 23.322], [9.06, 4.778, 19.678], [7.32, 2.135, 18.173], [3.843, 5.163, 23.696], [9.092, 2.398, 21.933], [7.322, 7.48, 18.244], [3.843, 7.971, 23.748], [7.343, 2.721, 23.751], [9.024, 10.074, 19.599], [0.279, 3.76, 19.836], [7.383, 3.679, 19.706], [9.095, 9.119, 23.324], [0.344, 7.971, 23.747], [0.344, 10.414, 23.698], [2.035, 3.634, 18.098], [2.127, 5.092, 19.629], [4.139, 6.763, 13.236], [7.444, 6.55, 16.356], [0.529, 9.051, 19.535], [0.445, 1.046, 20.081], [7.245, 8.948, 19.824], [0.342, 5.164, 23.696], [2.094, 3.869, 23.322], [9.105, 5.361, 16.224], [3.819, 6.22, 20.121], [7.263, 0.956, 19.961], [7.343, 10.412, 23.698], [3.872, 1.013, 20.102], [1.36, 9.11, 16.507], [9.095, 5.123, 21.738], [5.926, 8.893, 17.601], [2.094, 10.372, 21.741], [5.594, 5.123, 21.739], [5.594, 2.398, 21.935], [5.667, 3.571, 17.898], [5.594, 3.87, 23.322], [7.343, 6.534, 22.222], [9.203, 6.144, 18.176], [9.164, 3.609, 17.692], [0.376, 6.349, 20.063], [2.094, 2.397, 21.933], [9.144, 1.076, 18.295], [3.844, 2.722, 23.748], [3.843, 1.283, 22.224], [5.586, 4.94, 19.63], [7.344, 7.971, 23.749], [2.093, 5.123, 21.739], [2.094, 9.119, 23.323], [3.884, 3.761, 19.819], [3.709, 9.063, 19.142], [0.343, 6.533, 22.221], [5.594, 9.119, 23.324], [0.342, 1.283, 22.222], [2.093, 7.649, 21.931], [3.844, 10.413, 23.699], [2.224, 0.986, 18.071], [5.581, 6.253, 18.105], [2.168, 10.232, 19.688], [9.014, 8.7, 18.053], [7.343, 1.283, 22.224], [3.843, 6.534, 22.221], [5.556, 10.054, 19.502], [5.479, 0.993, 18.057], [3.802, 5.716, 16.077], [4.985, 4.893, 12.17], [10.124, 9.177, 14.404], [7.84, 4.128, 15.364], [6.064, 10.144, 15.662], [3.901, 7.531, 17.32], [2.119, 4.396, 16.02], [2.16, 0.672, 15.846], [7.437, 1.414, 16.234], [0.842, 4.195, 12.616], [1.962, 6.422, 18.007], [3.65, 2.635, 16.381], [5.168, 3.587, 14.316], [10.453, 7.052, 16.066], [0.495, 1.91, 16.313], [5.838, 4.928, 16.059], [9.18, 2.411, 15.134], [0.064, 4.449, 15.136]]}, "structure_after_r2SCAN": {"cell_angstrom": [10.5, 10.5, 29.0], "elements": "O Si Si O O O Si O O O O Si O Si Si O Si Si O O O Si Si O O O O O O O O O Si O O O Si Si O O O Si O O O O Si O Si O Si O O O O Si O O Si Si O O Si Si O O Si O Si O O O Hf O O Hf O O Hf O O O Hf Hf Hf O O Hf O O Hf O O Hf O O O Hf O O O O O O Hf Hf O O O O O O O O O O O Hf Hf O O O O O O Hf Hf O O Hf O O Hf Hf Hf O O O O Hf O Hf Hf Hf O O Sr O O Y Y Y Y O Sr O O O O O Y Y O", "tags": "1101111001111010111110111011011110010100000000110000011001111100100100001221221122211221221112221111111221112112122212211121221222112222211112211111111111111111111", "positions_angstrom": [[1.731, 2.605, 9.432], [1.743, 8.14, 9.431], [0.545, 3.571, 8.85], [10.504, 2.124, 12.804], [10.122, 4.092, 10.098], [8.302, 2.598, 11.494], [4.348, 2.499, 14.351], [4.433, 6.752, 5.263], [5.133, 9.379, 5.759], [8.376, 9.131, 10.113], [4.866, 5.501, 9.506], [9.303, 7.908, 10.64], [8.782, 0.246, 12.787], [8.955, 9.348, 6.899], [3.676, 8.126, 13.633], [5.259, 4.156, 5.319], [0.926, 8.189, 14.953], [8.953, 9.212, 13.393], [4.258, 8.73, 15.067], [4.589, 2.076, 9.605], [8.88, 5.113, 12.097], [8.358, 6.497, 8.153], [3.536, 10.094, 11.194], [4.606, 0.896, 14.364], [3.237, 3.77, 11.188], [4.256, 7.725, 7.7], [8.805, 6.642, 9.713], [2.09, 7.66, 13.954], [6.817, 6.023, 8.077], [2.86, 2.967, 13.893], [9.136, 8.048, 12.245], [7.701, 9.02, 14.337], [5.591, 0.768, 9.434], [9.848, 2.943, 7.876], [9.446, 10.3, 8.113], [3.458, 9.474, 12.678], [4.066, 5.213, 5.697], [3.117, 2.431, 10.351], [5.896, 3.523, 7.729], [5.955, 1.586, 5.804], [10.474, 4.151, 5.586], [6.244, 3.152, 6.183], [1.408, 8.662, 7.936], [2.59, 8.597, 5.696], [10.284, 9.016, 5.974], [8.441, 7.936, 7.473], [8.596, 4.118, 10.931], [9.791, 0.832, 10.421], [6.064, 0.06, 6.417], [7.864, 3.404, 5.997], [1.165, 8.214, 6.403], [2.559, 4.74, 5.249], [1.379, 4.453, 7.752], [7.235, 0.903, 9.526], [2.862, 1.067, 11.225], [1.242, 4.994, 6.201], [0.971, 6.608, 6.232], [2.526, 6.687, 9.324], [9.397, 1.455, 11.867], [8.667, 0.099, 9.512], [5.051, 10.228, 10.57], [7.169, 4.31, 10.003], [9.262, 3.897, 6.661], [3.867, 6.323, 8.49], [2.716, 9.169, 10.156], [5.434, 0.229, 7.917], [4.122, 8.143, 6.102], [0.397, 7.979, 10.307], [6.134, 4.733, 8.79], [9.126, 5.378, 7.303], [7.634, 10.082, 6.26], [3.843, 5.244, 7.296], [4.251, 2.252, 17.994], [5.944, 7.529, 21.49], [5.943, 10.252, 21.297], [0.692, 2.149, 17.954], [9.444, 7.529, 21.489], [7.696, 5.043, 23.252], [0.585, 7.404, 17.824], [7.699, 6.136, 19.596], [9.446, 10.252, 21.297], [0.693, 2.602, 23.302], [9.444, 3.75, 22.878], [9.421, 4.655, 19.252], [7.671, 2.022, 17.799], [4.193, 5.043, 23.252], [9.442, 2.278, 21.489], [7.651, 7.354, 17.817], [4.193, 7.851, 23.304], [7.694, 2.601, 23.307], [9.374, 9.93, 19.17], [0.628, 3.633, 19.411], [7.748, 3.562, 19.312], [9.445, 8.999, 22.88], [0.694, 7.851, 23.303], [0.695, 10.294, 23.254], [2.393, 3.47, 17.712], [2.469, 4.951, 19.202], [4.447, 6.98, 12.883], [7.742, 6.424, 15.94], [0.864, 8.928, 19.115], [0.821, 0.931, 19.638], [7.594, 8.831, 19.406], [0.693, 5.044, 23.252], [2.445, 3.749, 22.878], [9.395, 5.241, 15.811], [4.148, 6.113, 19.65], [7.589, 0.836, 19.534], [7.694, 10.292, 23.254], [4.217, 0.893, 19.669], [1.622, 8.942, 16.24], [9.446, 5.003, 21.294], [6.223, 8.748, 17.236], [2.445, 10.252, 21.297], [5.945, 5.003, 21.296], [5.945, 2.278, 21.491], [6.027, 3.43, 17.535], [5.945, 3.75, 22.879], [7.694, 6.414, 21.778], [9.533, 6.006, 17.749], [9.514, 3.44, 17.281], [0.721, 6.229, 19.626], [2.445, 2.277, 21.489], [9.493, 0.933, 17.883], [4.194, 2.602, 23.304], [4.194, 1.163, 21.78], [5.941, 4.804, 19.209], [7.695, 7.851, 23.306], [2.443, 5.003, 21.295], [2.444, 8.999, 22.879], [4.231, 3.641, 19.414], [4.046, 8.924, 18.771], [0.693, 6.413, 21.777], [5.945, 8.999, 22.88], [0.693, 1.163, 21.779], [2.444, 7.529, 21.487], [4.194, 10.293, 23.255], [2.625, 0.831, 17.612], [5.921, 6.102, 17.685], [2.512, 10.106, 19.25], [9.349, 8.556, 17.641], [7.693, 1.163, 21.78], [4.194, 6.414, 21.778], [5.893, 9.918, 19.088], [5.806, 0.84, 17.609], [4.164, 5.671, 15.61], [5.191, 4.987, 11.998], [10.419, 9.226, 14.189], [8.149, 3.96, 15.024], [6.281, 10.175, 15.423], [4.227, 7.39, 16.986], [2.463, 4.363, 15.683], [2.528, 0.475, 15.414], [7.749, 1.315, 15.88], [1.05, 4.256, 12.399], [2.26, 6.216, 17.521], [4.036, 2.645, 15.993], [5.504, 3.508, 13.908], [10.666, 6.961, 15.663], [0.877, 1.735, 15.908], [6.17, 4.787, 15.678], [9.509, 2.256, 14.857], [0.406, 4.355, 14.814]]}, "run_times": ["melt and quench of 2 cells with the learned potential PET-MAD, 64 runs (163 atoms): 2,223 to 6,086 s each on 4 vCPUs (AMD EPYC, Intel Xeon).", "r²SCAN relaxation, 128 runs (163 atoms): 107 to 1,267 s each on 16 vCPUs (AMD EPYC, Intel Xeon).", "HSE06 single point, 4 runs (163 atoms): 440 to 743 s each on 16 vCPUs (AMD EPYC)."]}